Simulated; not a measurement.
{"formula": "MgPd2F8", "space_group": "C2/m", "property": "lattice thermal conductivity", "of": {"temperature_K": 300}, "method": {"name": "the phonons' Boltzmann equation by relaxation times, with three-phonon and isotope scattering but none by spins, and wave-like tunnelling between branches, on forces from r²SCAN", "program": "The DFT code and phono3py 4.13, with our own scripts for the force constants", "known_error": "In our tests near 300 K, some in PBEsol, crystals that were too anharmonic for this method or had imaginary modes came out at 0.3 to 4 times the measured value."}, "notes": ["The crystal is taken as perfectly ordered, and any mixing of its elements on one kind of site, as in a solid solution, would usually lower the conductivity, and greatly if their masses differ widely.", "An element's sites are numbered in the order in which the structure lists them.", "Wavevectors q are in the reciprocal axes of the conventional cell.", "The remaining notes are on the crystal's structure and ground state.", "r²SCAN can choose the wrong magnetic order, or give one to a crystal that really has none."], "caution": "Some of these results are doubtful; see the notes after them.", "structure": {"cell": {"a": 9.028, "b": 6.631, "c": 4.541, "beta": 94.04}, "sites": [["Mg", "2a", 0, 0, 0], ["Pd", "4i", 0.3753, 0, 0.7499], ["F", "4i", 0.1622, 0, 0.7381], ["F", "4i", 0.404, 0, 0.2487], ["F", "8j", 0.1187, 0.2086, 0.2379]], "relaxed_in": "r²SCAN", "starting_structure": "a calculated one from the Alexandria database"}, "values": {"conductivity_W_per_m_K": null}, "ground_state": {"method": "r²SCAN", "program": "dft", "energy_above_hull_meV_per_atom": 79, "magnetic_order": "antiferromagnetic", "kind_of_order_is_decided_in_this_method": false}, "notes_on_the_results": {"notes": ["The conductivity isn't settled, since the fitted force constants give imaginary phonons, among them one of 7i cm⁻¹ at q = (0, 0, 1/2) (in the Brillouin zone of C2/m), with 97% of its kinetic energy on F (50% on F3 and 38% on F1), which may be the fit's error or a real instability.", "With the imaginary modes simply left out, phono3py gives 4.2 W/(m K) at 300 K, as a mean over directions, with principal values from 2.9 to 5.4. That is by relaxation times and tunnelling, and without four-phonon scattering. It may be far off, and counts as no value. In our test in DFT, five real crystals with modes of up to 110i cm⁻¹ came out at 0.3 to 1.9 times their measured conductivities.", "The forces are those of the antiferromagnetic state that was calculated, at 0 K. Its spins then have less symmetry than the crystal, so the fit averages the force constants over their domains, and misses the harmonic forces by 1.5%. Heat that the spins carry is left out, and so is their scattering of phonons. That scattering would lower the lattice's part, above all where the spins are disordered. In our test at 300 K, MnF₂, MnO and MnTe, and NiO and Fe₂O₃ with a U, came out at 0.7 to 1.4 times their measured conductivities, but Cr₂O₃ at 3.4 times.", "Its harmonic spectrum, by frozen waves, leaves it unsettled whether any mode is imaginary. The lowest came out at 11i cm⁻¹ at q = (0, 0, 1/2).", "The remaining notes are on the crystal's structure and ground state.", "The magnetic order is undecided, since a start with parallel spins from this structure ends lower.", "Relaxed from the crystal's structure, a start with parallel spins ends as low or lower, so the magnetic order is in doubt.", "Without a U, the gap in r²SCAN of a compound with moments on an open d shell can be several times too narrow."]}, "run_times": {"this_property": ["Drawing of randomly displaced supercells: 2 s on 4 vCPUs (AMD EPYC).", "r²SCAN single point, 68 runs (spin-polarised): from 15 s (88 atoms, 4 k-points) to 2.7 min (110 atoms, 18 k-points) on 16 vCPUs, summing to 58 min.", "PBEsol+U single point, 4 runs (22 atoms, spin-polarised): from 15 s (24 k-points, light settings) to 18 s (36 k-points) on 4 vCPUs (Intel Xeon), summing to 68 s.", "PBEsol+U single point (22 atoms, 168 k-points, spin-polarised): 31 s on 16 vCPUs (Intel Xeon).", "PBEsol+U search for the lowest filling of the orbitals, 2 runs (22 atoms, 12 k-points, spin-polarised, light settings): 11 to 16 s each on 4 vCPUs (Intel Xeon).", "PBEsol+U relaxation (22 atoms, 36 k-points, spin-polarised, 8 steps): 21 s on 16 vCPUs (Intel Xeon).", "PBEsol+U single point with band energies, 3 runs (22 atoms, 168 k-points, spin-polarised): from 30 s (bands at 80 k-points) to 44 s (bands at 151 k-points) on 16 vCPUs (Intel Xeon), summing to 1.8 min.", "PBEsol+U DFPT permittivity and Born charges with their ground state (22 atoms, 60 k-points, further k-points of its own for the field's response, spin-polarised): 1.8 min on 16 vCPUs (Intel Xeon).", "phono3py, harmonic phonons, after a fit of force constants to given forces (11 atoms, 770 q-points): 58 s on 16 vCPUs (Intel Xeon).", "phono3py, phonon Boltzmann transport by relaxation times with three-phonon scattering, after a fit of force constants to given forces (11 atoms, 770 q-points): 3.2 min on 16 vCPUs (Intel Xeon).", "Together these used 18 vCPU-hours."]}}